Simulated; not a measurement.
{"step": "MoH(Cp)* → Mo(Cp)* + H*", "abbreviations": {"Cp": "cyclopentadienyl, C5H5"}, "face": "Mo(110)", "about": "Part of a network of reactions for the thermal atomic layer deposition of Mo on itself. The slab was cut from the crystal at rev-vdW-DF2's lattice (a = 3.149 Å), and is 6.7 Å thick, with its lowest 50% of atoms held. In rev-vdW-DF2's tests of this slab with Cl, CO and an adatom, a finer k-mesh than the energies' moved an energy of adsorption by up to 0.03 eV (1.5%), a wider cell (where the site was the same) by 0.02 eV (0.8%), and more held layers by 0.02 eV (0.9%), where the percentages are of those energies' mean size. ", "method": "Plane-wave PAW DFT in our DFT code. rev-vdW-DF2 made the structures and vibrations, from starts that learned potentials proposed, and r²SCAN+rVV10, optB88-vdW and RPBE are single points on those structures. optB88-vdW is close kin to rev-vdW-DF2, so their agreement shows little, and RPBE has no dispersion, so it binds large fragments too weakly. A star marks what is adsorbed. Each fragment is alone in its cell on a clean face, where a film that grows is crowded and rough. Energies are electronic, with no zero-point energy unless they say so. The slab is Mo64, with its lowest 32 atoms held, in a cell of 1.12 nm² by 22.5 Å, with a dipole correction. Its k-mesh is 2×2 shifted for structures and 3×3 for energies, which are extrapolated from a Gaussian smearing of 0.2 eV. Each energy had a search for lower electronic states. rev-vdW-DF2's also tested for a magnet, and the other methods have spin only where it found one. Wavenumbers are with the slab held still, so by the reduced mass the stretch of a bond to one of its atoms is too low, by up to about half where that atom is much the lighter. Reactants and products are each at their lowest found, and apart, from runs that aren't among those timed here. Atoms count as bonded within 1.22 times the sum of their covalent radii plus 0.1 Å, and hollows of different stacking aren't told apart.", "search": "The learned potential PET-MAD began 18 scans and 40 guesses with the bonds half made, and refined the lowest, which it also tried at 24 other places. Another learned potential climbed from 32 copies of the lowest tops. DFT tried 4 of the lowest paths, and a lower one may exist. Moves between sites and conformers are taken to be faster than the step. One calculator jumped between all these structures, which is the likely cause of any warning on its trajectory's energy.", "known_errors": ["Against 15 barriers of small molecules on Ru, Rh, Ir and NiAl, derived from measurements (three are those of functionals that match molecular beams, one of them RPBE), the mean absolute error was 0.41 eV (46% of the mean size) in rev-vdW-DF2, 0.50 (55%) in r²SCAN+rVV10, 0.35 (39%) in optB88-vdW and 0.16 (18%) in RPBE. On average rev-vdW-DF2 put the 7 from the gas 0.56 eV (77%) too low, the 5 splittings on the surface 0.29 eV (31%) too low and the 3 recombinations 0.28 eV (22%) too high. In rev-vdW-DF2, 29 differences between them of over 0.2 eV (0.87 on average) were 58% off, and 86% had the right sign. So rev-vdW-DF2 missed our pass mark (0.2 eV and 25%, with differences under 50% off and 85% right in sign). RPBE met it. Trends between faces are barely tested. No measured case had a halogen, a precursor or a large ligand, or was on Mo or a silicide.", "In all 26 whole reactions that were checked against tabulated enthalpies (of metal halides, carbonyls and RuO₄), all four methods put the way from the gaseous precursor to the film too far uphill, by a mean 1.6 to 1.9 eV a molecule (47% to 57% of the mean size). Their spread doesn't show this error, and how it's shared among the steps is unknown.", "A random 162 steps were searched again on PET-MAD alone, about three times as hard and from another seed. In rev-vdW-DF2 its top was over 0.1 eV lower (about 14% of a typical barrier) in 24, and that much higher in 11. Only 10 of the lower ones were converged saddles that lead to the products, and those were at most 0.5 eV lower.", "As a test of the program alone, VASP made r²SCAN+rVV10 single points on the same structures for 1099 steps of smaller fragments without spin. Its barriers differed from our DFT code's by a mean 0.004 eV (0.6% of their mean size), and by at most 0.03."], "outcome": "The top is a saddle that was converged on DFT's forces, with a negative curvature along its mode. DFT relaxations from its two sides gave the structures before and after it. Those could stop at 0.05 eV/Å, so either may be a shelf and no true minimum.", "top_above_the_reactants_eV": {"rev-vdW-DF2": 0.33, "r²SCAN+rVV10": 0.34, "optB88-vdW": 0.36, "RPBE": 0.35, "range": "0.03 eV, 9% of their mean size (0.03 eV without RPBE)"}, "reaction_energy_eV": {"rev-vdW-DF2": 0.06, "r²SCAN+rVV10": 0.04, "optB88-vdW": 0.07, "RPBE": 0.06, "range": "0.03 eV, of values near zero (0.03 eV without RPBE)", "signs": "agree"}, "rates": {"about": "By transition-state theory, at kT/h over the highest in free energy of the top and the two sides, with no tunnelling, diffusion or count of equivalent paths. Where two fragments meet, a constant is per site, and is to be multiplied by both coverages. The adsorbate's atoms vibrate harmonically on a rigid slab, with imaginary modes and those under 50 cm⁻¹ raised to that, which understates the entropy of what is loosely bound.", "°C": [200, 300, 400], "forward": {"rev-vdW-DF2_zero_point_change_to_the_top_eV": -0.04, "rev-vdW-DF2_prefactor_over_the_top_at_300_°C_per_s": "8.0e+12", "log10_rate_constant_per_s": {"rev-vdW-DF2": [9.8, 10.4, 10.8], "r²SCAN+rVV10": [9.7, 10.3, 10.7], "optB88-vdW": [9.4, 10.1, 10.5], "RPBE": [9.6, 10.2, 10.6], "range": [0.4, 0.3, 0.3], "range_without_RPBE": [0.4, 0.3, 0.3]}}, "backward": {"rev-vdW-DF2_zero_point_change_to_the_top_eV": -0.04, "rev-vdW-DF2_prefactor_over_the_top_at_300_°C_per_s": "9.0e+12", "log10_rate_constant_per_s": {"rev-vdW-DF2": [10.4, 10.9, 11.2], "r²SCAN+rVV10": [10.2, 10.7, 11.1], "optB88-vdW": [10.2, 10.7, 11.1], "RPBE": [10.2, 10.7, 11.1], "range": [0.2, 0.2, 0.1], "range_without_RPBE": [0.2, 0.2, 0.1]}}}, "in_rev-vdW-DF2": {"apart": {"MoH(Cp)*": "Mo to 4 Mo; C to 2 Mo (×2); C to 1 Mo (×3); H to 1 Mo", "Mo(Cp)*": "Mo to 4 Mo; C to 1 Mo; C to 2 Mo (×4)", "H*": "H to 3 Mo"}, "along_the_path": {"before": {"eV_against_the_top_on_the_structures_mesh": -0.22, "parting_Mo1–H12_Å": 1.92, "bonded": "Mo to 4 Mo; C to 2 Mo (×3); C to 1 Mo (×2); H to 2 Mo"}, "top": {"eV_against_the_top_on_the_structures_mesh": 0.0, "parting_Mo1–H12_Å": 2.9, "bonded": "Mo to 4 Mo; C to 2 Mo (×4); C to 1 Mo; H to 2 Mo"}, "after": {"eV_against_the_top_on_the_structures_mesh": -0.32, "parting_Mo1–H12_Å": 3.59, "bonded": "Mo to 4 Mo; C to 2 Mo (×4); C to 1 Mo; H to 3 Mo"}}, "at_the_top": {"bonds_to_the_slab_Å": {"Mo1–Mo(s)": [2.38, 2.42, 2.67, 3.05], "C2–Mo(s)": [2.34, 2.55], "C4–Mo(s)": [2.33, 2.59], "C6–Mo(s)": [2.31, 2.63], "C8–Mo(s)": [2.34, 2.61], "C10–Mo(s)": [2.17], "H12–Mo(s)": [1.93, 1.97]}, "own_bonds_Å": {"C2–C4": 1.5, "C4–C6": 1.49, "C6–C8": 1.49, "Mo1–C10": 2.54, "C2–C10": 1.48, "C8–C10": 1.48}, "bader_charge_e": -1.52, "bader_charges_e": {"Mo1": 0.07, "C2": -0.24, "C4": -0.27, "C6": -0.26, "C8": -0.24, "C10": -0.27}, "work_function_eV": {"clean": 4.84, "with_it": 3.96}, "d_band_centre_of_the_bonded_atoms_when_clean_eV": -0.21, "largest_move_of_a_slab_atom_Å": 0.23, "wavenumbers_cm-1": "621i 91 105 120 144 164 226 268 283 398 537 559 699 700 750 760 795 853 878 893 915 926 940 970 1005 1166 1170 1181 1194 1242 1278 2707 3025 3030 3040 3046", "structure_Å": "Mo1 0.00 0.00 1.88; C2 -3.43 0.99 2.12; H3 -3.76 0.06 2.58; C4 -4.34 2.18 2.08; H5 -5.24 2.15 2.70; C6 -3.47 3.39 2.08; H7 -3.74 4.26 2.68; C8 -2.06 2.91 2.12; H9 -1.28 3.53 2.57; C10 -2.04 1.44 2.35; H11 -1.48 1.05 3.24; H12 0.96 -2.65 1.19; Mo(s) -0.75 -1.45 0.09; Mo(s) -1.73 1.15 0.21; Mo(s) 1.99 -1.45 0.08; Mo(s) 1.07 1.11 0.07; Mo(s) -4.41 1.12 0.00; Mo(s) -5.24 3.65 0.16; Mo(s) -2.57 3.71 -0.02; Mo(s) 0.16 -4.02 0.01"}}, "notes_on_the_results": {"doubts": ["MoH(Cp)* has a ring that lies on the slab, and holds its Mo by only one carbon, so it's well on the way to splitting.", "Mo(Cp)* has a ring that lies on the slab, and holds its Mo by only one carbon, so it's well on the way to splitting."]}, "run_times": ["a search for a fragment's poses with the learned potential PET-MAD (76 atoms): 721 s on 16 vCPUs (AMD EPYC).", "a search for a step's saddles with the learned potential PET-MAD (76 atoms): 501 s on 16 vCPUs (AMD EPYC).", "rev-vdW-DF2 search for a saddle and its ends in our DFT code, with the learned potential PET-MAD choosing the steps, 2 runs (76 atoms): 529 to 1,200 s each on 16 vCPUs (AMD EPYC).", "rev-vdW-DF2 relaxation of a slab in our DFT code (64 atoms): 29 s on 16 vCPUs (AMD EPYC).", "rev-vdW-DF2 single point on a slab in our DFT code, with a search for lower electronic states, 3 runs (64 to 76 atoms): 19 to 401 s each on 16 vCPUs (AMD EPYC).", "r²SCAN+rVV10 single point on a slab in our DFT code, with a search for lower electronic states, 2 runs (64 to 76 atoms): 123 to 141 s each on 16 vCPUs (AMD EPYC).", "optB88-vdW single point on a slab in our DFT code, with a search for lower electronic states, 2 runs (64 to 76 atoms): 37 to 76 s each on 16 vCPUs (AMD EPYC).", "RPBE single point on a slab in our DFT code, with a search for lower electronic states, 2 runs (64 to 76 atoms): 32 to 68 s each on 16 vCPUs (AMD EPYC).", "searches for saddles and their ends with a learned potential, and not DFT (76 atoms): 13 s on one shared H100.", "rev-vdW-DF2 force constants of an adsorbate by finite differences in our DFT code, 2 runs (76 atoms): 566 to 899 s each on 16 vCPUs (AMD EPYC)."]}